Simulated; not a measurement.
{"formula": "ScCuZn", "space_group": "P-6m2", "property": "electric field gradients and quadrupole couplings", "method": {"name": "r²SCAN", "program": "dft", "known_error": "In our tests on 74 crystals, 83 quadrupole couplings of various elements lay typically 10% from the measured ones, and within 25% four times in five, though small ones can be far off."}, "notes": ["The gradients are for atoms at rest. Vzz is the tensor's principal value of largest size. A coupling is the size of eQVzz/h, for the isotope's tabulated quadrupole moment Q (Stone, IAEA, INDC(NDS)-0833, 2021)."], "caution": "Some of these results are doubtful; see the notes after them.", "structure": {"cell": {"a": 4.264, "c": 3.08}, "sites": [["Sc", "1a", 0, 0, 0], ["Cu", "1d", "1/3", "2/3", 0.5], ["Zn", "1f", "2/3", "1/3", 0.5]], "relaxed_in": "r²SCAN", "starting_structure": "a calculated one from the Alexandria database"}, "values": {"sites": {"Sc": {"Vzz_1e21_V_per_m2": -1.12, "asymmetry": 0.0, "isotope": "45Sc", "quadrupole_coupling_size_MHz": 5.96, "highest_NQR_line_MHz": 1.28}, "Cu": {"Vzz_1e21_V_per_m2": 6.67, "asymmetry": 0.0, "Vzz_axis": "along c", "isotope": "63Cu", "quadrupole_coupling_size_MHz": 35.5, "highest_NQR_line_MHz": 17.7}, "Zn": {"Vzz_1e21_V_per_m2": 9.98, "asymmetry": 0.0, "isotope": "67Zn", "quadrupole_coupling_size_MHz": 29.5, "highest_NQR_line_MHz": 8.84}}}, "ground_state": {"method": "r²SCAN", "program": "dft", "energy_above_hull_meV_per_atom": 34, "magnetic_order": "none"}, "notes_on_the_results": {"notes": ["By Löwdin's projections, Cu's d orbitals hold 9.73 electrons, and dxy + dx²−y² − (dxz + dyz)/2 − dz² is −0.03, with z along the axis of Vzz. These counts move charge from anions to cations, so they compare only between sites with like neighbours, and to about 0.03 electron. A positive imbalance makes Vzz more positive, but uneven p orbitals, which aren't counted, often outweigh it.", "At Sc and Zn, a coarser mesh of k-points may change the gradient by up to a quarter, or by 0.04 × 10²¹ V/m² where it is small.", "The remaining notes are on the crystal's structure and ground state.", "The crystal lies 34 meV per atom above another structure of this formula, one from OQMD in space group P-62m."]}, "run_times": {"this_property": ["r²SCAN single point with electric field gradients (3 atoms, 24,336 k-points): 18 s on 16 vCPUs (Intel Xeon).", "r²SCAN single point with electric field gradients (3 atoms, 9,386 k-points): 52 s on 4 vCPUs (Intel Xeon).", "r²SCAN single point (3 atoms, 5,376 k-points): 41 s on 4 vCPUs (Intel Xeon).", "Together these used 11 vCPU-minutes."]}}